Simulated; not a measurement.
{"formula": "SiO2", "space_group": "C222_1", "property": "phonon spectrum", "method": {"name": "harmonic phonons by finite displacements in r²SCAN", "program": "Our DFT code for the forces and phonopy 4.13 for the interpolation, with our own scripts for the force constants and sums", "known_error": "In our tests of r²SCAN, 11 of 136 crystals with a measured structure had an imaginary mode, and in 7 crystals whose lowest mode was at 20i to 73i cm⁻¹, VASP's lay within 9 cm⁻¹ of it."}, "notes": ["The LO–TO splitting is from Born charges and ε∞ found by perturbation theory in our DFT code with r²SCAN.", "The optical frequencies at Γ are without the shift of the longitudinal modes.", "The zone's boundary is listed only where a wave doubles the cell.", "A negative frequency is an imaginary one.", "Wavevectors q are in the reciprocal axes of the conventional cell. After ≡ comes the shortest equivalent one.", "The remaining notes are on the crystal's structure and ground state.", "The gap in r²SCAN is typically 20 to 30% too narrow, by our tests."], "caution": "Some of these results are doubtful; see the notes after them.", "structure": {"cell": {"a": 4.933, "b": 8.82, "c": 8.209}, "sites": [["Si", "8c", 0.0906, 0.1639, 0.4372], ["O", "4a", 0.809, 0, 0], ["O", "4b", 0, 0.1542, 0.25], ["O", "8c", 0.161, 0.2181, 0.9515]], "relaxed_in": "r²SCAN", "starting_structure": "a calculated one from the Materials Project"}, "values": {"has_imaginary_modes": null, "highest_frequency_cm-1": 1284, "optical_frequencies_at_gamma_cm-1": [52, 63, 91, 126, 217, 227, 254, 275, 336, 339, 377, 386, 422, 429, 446, 451, 462, 464, 500, 699, 760, 781, 782, 784, 808, 1082, 1083, 1086, 1087, 1106, 1170, 1183, 1258], "highest_longitudinal_frequency_at_gamma_cm-1": 1284, "frequencies_at_zone_boundary_cm-1": {"q = (1, 0, 0) ≡ (0, 1, 0)": [17, 36, 92, 131, 161, 166, 220, 279, 312, 317, 319, 326, 357, 362, 364, 371, 395, 396, 435, 435, 494, 596, 611, 721, 783, 801, 806, 838, 1085, 1085, 1104, 1106, 1202, 1204, 1213, 1232], "q = (1, 0, 1/2) ≡ (0, 1, 1/2)": [19, 19, 50, 50, 188, 188, 281, 281, 300, 300, 317, 317, 339, 339, 388, 388, 408, 408, 414, 414, 532, 532, 688, 688, 794, 794, 815, 815, 1085, 1085, 1106, 1106, 1195, 1195, 1232, 1232], "q = (1/2, 1/2, 0)": [28, 71, 107, 132, 168, 199, 240, 242, 266, 283, 304, 304, 335, 337, 383, 384, 405, 420, 441, 452, 506, 610, 619, 716, 785, 802, 803, 814, 1082, 1083, 1100, 1110, 1195, 1201, 1212, 1239], "q = (0, 0, 1/2)": [40, 40, 47, 47, 145, 145, 162, 162, 211, 211, 296, 296, 358, 358, 410, 410, 440, 440, 459, 459, 514, 514, 730, 730, 781, 781, 802, 802, 1082, 1082, 1087, 1087, 1163, 1163, 1272, 1272], "q = (1/2, 1/2, 1/2)": [47, 47, 113, 113, 172, 172, 247, 247, 283, 283, 305, 305, 345, 345, 381, 381, 404, 404, 437, 437, 549, 549, 696, 696, 786, 786, 806, 806, 1082, 1082, 1105, 1105, 1192, 1192, 1233, 1233]}, "dispersion_cm-1": {"(ζ, 0, 0)": {"ζ = 0": [0, 0, 0, 52, 63, 91, 126, 217, 230, 254, 275, 336, 339, 377, 386, 426, 429, 451, 462, 464, 466, 545, 699, 760, 782, 784, 787, 808, 1082, 1083, 1086, 1106, 1170, 1183, 1216, 1279], "ζ = 1/6*": [-26, 24, 49, 82, 92, 133, 138, 223, 239, 248, 277, 327, 344, 372, 376, 423, 424, 438, 455, 466, 486, 551, 676, 764, 777, 784, 795, 814, 1082, 1083, 1089, 1107, 1175, 1185, 1212, 1274], "ζ = 1/2*": [19, 87, 141, 168, 185, 190, 226, 229, 239, 276, 286, 317, 318, 342, 364, 384, 418, 441, 447, 455, 515, 594, 620, 694, 785, 800, 817, 830, 1083, 1090, 1099, 1109, 1193, 1193, 1209, 1242], "ζ = 1": [17, 36, 92, 131, 161, 166, 220, 279, 312, 317, 319, 326, 357, 362, 364, 371, 395, 396, 435, 435, 494, 596, 611, 721, 783, 801, 806, 838, 1085, 1085, 1104, 1106, 1202, 1204, 1213, 1232]}, "(0, ζ, 0)": {"ζ = 0": [0, 0, 0, 52, 63, 91, 127, 217, 227, 254, 275, 337, 339, 377, 386, 422, 429, 446, 462, 464, 500, 520, 701, 760, 781, 782, 784, 812, 1082, 1086, 1087, 1106, 1170, 1183, 1235, 1258], "ζ = 1/2*": [41, 45, 68, 86, 104, 180, 199, 226, 253, 264, 295, 319, 354, 373, 390, 404, 419, 432, 437, 447, 509, 545, 643, 754, 771, 794, 796, 834, 1085, 1086, 1094, 1108, 1186, 1187, 1224, 1249], "ζ = 1": [17, 36, 92, 131, 161, 166, 220, 279, 312, 317, 319, 326, 357, 362, 364, 371, 395, 396, 435, 435, 494, 596, 611, 721, 783, 801, 806, 838, 1085, 1085, 1104, 1106, 1202, 1204, 1213, 1232]}, "(0, 0, ζ)": {"ζ = 0": [0, 0, 0, 52, 63, 91, 126, 217, 227, 256, 275, 336, 342, 377, 386, 422, 433, 446, 451, 464, 500, 520, 699, 760, 781, 782, 797, 808, 1082, 1083, 1086, 1087, 1144, 1183, 1258, 1284], "ζ = 1/4*": [27, 34, 40, 51, 90, 116, 142, 206, 223, 224, 291, 319, 344, 372, 396, 419, 435, 446, 452, 463, 505, 519, 708, 751, 781, 781, 799, 806, 1082, 1083, 1086, 1087, 1150, 1177, 1263, 1281], "ζ = 1/2": [40, 40, 47, 47, 145, 145, 162, 162, 211, 211, 296, 296, 358, 358, 410, 410, 440, 440, 459, 459, 514, 514, 730, 730, 781, 781, 802, 802, 1082, 1082, 1087, 1087, 1163, 1163, 1272, 1272]}}, "density_of_states": {"bin_width_cm-1": 100, "percent_of_modes": [7, 10, 11, 15, 12, 5, 3, 8, 5, 0, 7, 9, 6], "percent_imaginary": 0.1}, "mean_frequency_cm-1": null, "zero_point_energy_meV_per_atom": null, "vibrational_entropy_J_per_K_mol_atoms": null, "isochoric_heat_capacity_J_per_K_mol_atoms": null}, "measured": ["Measured on SiO2 (P42/mnm): highest zone-centre phonon 966.2 cm⁻¹ (Raman).", "Measured on SiO2 (rutile (stishovite), P42/mnm): highest zone-centre phonon 967 cm⁻¹ (Raman scattering)."], "ground_state": {"method": "r²SCAN", "program": "our DFT code", "energy_above_hull_meV_per_atom": 9, "magnetic_order": "none"}, "notes_on_the_results": {"notes": ["The force constants are from frozen waves at 6 distinct wavevectors, on a superlattice that is at least 9 Å across. One more wave was calculated, where the interpolation was imaginary. 2 further waves were calculated apart, and the interpolation doesn't use them.", "It isn't settled whether any mode is imaginary. The lowest calculated mode is 14i cm⁻¹ at q = (0, 1, 3/8). That mode's stiffness is within the calculation's noise of zero. It has 73% of its kinetic energy on O and 27% on Si. O moves furthest.", "The sums over the modes don't count as values, since they need every mode to be real, which is in doubt. With every imaginary mode taken as a real one of the same size, the sums over the zone give a mean frequency of 564 cm⁻¹, a zero-point energy of 104.9 meV per atom, and at 298 K an entropy of 14.8 and a heat capacity of 14.8 J/(K·mol of atoms). The lowest gap in the spectrum runs from 842 to 1082 cm⁻¹.", "The dispersion's lines are in the reciprocal axes of the conventional cell, and run from Γ up to the wave that doubles the primitive cell. A point with * is interpolated, which is least sure for the lowest branches, and can make a real mode imaginary. At ζ = 0 the longitudinal modes have their shift for that direction. On a superlattice under 10 Å across, a low mode with * can be off by half or more, as one was in our test of HfVGe. A mode with * that lies below the lowest calculated one may be the interpolation's own error. Here the interpolation may well make the lowest modes too soft.", "The remaining notes are on the crystal's structure and ground state.", "The crystal's relaxation began in space group P2_1 with 12 atoms in the primitive cell, and ended within 0.03 Å of the higher symmetry of space group C222_1.", "The crystal lies 9 meV per atom above another structure of this formula, a measured one (COD 9005017) in space group P3_221."]}, "run_times": {"this_property": ["Our DFT code, r²SCAN single point, 87 runs: from 12 s (12 atoms, 64 k-points) to 29 s (24 atoms, 32 k-points) on 4 vCPUs (AMD EPYC), summing to 31 min.", "Our DFT code, r²SCAN single point, 29 runs (96 atoms): from 18 s (8 k-points) to 45 s (15 k-points) on 16 vCPUs (AMD EPYC), summing to 14 min.", "Our DFT code, r²SCAN DFPT permittivity and Born charges with their ground state (12 atoms, 48 k-points, further k-points of its own for the field's response): 11 s on 16 vCPUs (AMD EPYC).", "phonopy, phonon spectrum and thermal properties from given force constants (12 atoms): 4 s on 4 vCPUs (AMD EPYC).", "phonopy, phonon density of states from given force constants (12 atoms): 3 s on 4 vCPUs (AMD EPYC).", "phonopy, phonon dispersion from given force constants (12 atoms): 2 s on 4 vCPUs (AMD EPYC).", "Together these used 5.8 vCPU-hours."]}}